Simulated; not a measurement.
{"formula": "Ca6AuIn2", "space_group": "P4_2/mnm", "property": "barrier to an atom's migration", "of": {"atom": "Ca", "mechanism": "interstitial", "path": "the easiest"}, "method": {"name": "r²SCAN in a supercell, on paths from nudged elastic bands in the learned potential PET-MAD", "program": "The DFT code, with UPET 0.3.1 and ASE 3.30 for the paths", "known_error": "For self-interstitials in our tests, plain r²SCAN was within 0.06 eV of the measured barrier in four pure metals, and 0.8 eV above it in platinum."}, "notes": ["The barrier is the least energy, above the lowest form of one isolated interstitial, at which the hops that were found join into an endless path. The energy to make the interstitial, its binding to other defects, and zero-point motion are left out.", "The supercell has 72 atoms and repeats every 14.5 Å, with the crystal's lattice held. The interstitial is neutral, since the crystal is a metal.", "The potential's own figures, the hops' lengths and the size corrections come from structures that the learned potential PET-MAD relaxed and DFT didn't. The potential was trained on r²SCAN.", "Each energy has its own size correction, for the strain between the defect and its periodic copies, which the potential finds in a cell of 288 atoms.", "An element's sites are numbered in the order in which the structure lists them.", "The search follows a limited number of forms and hops, and can miss a lower path.", "Fixed settings of the search for hops, unless a run says otherwise: BFGS relaxes the defect's forms to 0.015 eV/Å or for 150 steps, whichever comes first. Each hop is first relaxed halfway along, in up to 5 of the roomiest ways past the atoms in between. Only hops that may bear on a barrier, and a few more, get a band, by one of those ways. Another way gets one only if its middle lies below that band's top, so a lower way can be missed. A band starts with 5 to 9 images between its ends, and has springs of 1 eV/Å² and the improved tangent. FIRE moves it to 0.3 eV/Å or for 25 steps, and then, with its top image climbing and looser limits for the others, to 0.04 eV/Å or for 80 steps. A band that passes a resting place is split there. A top image that hasn't settled is then moved on its own, by BFGS. A hop is given up if its ends relax to other places, if over 0.12 eV/Å is left on its top image, or if an atom jumps over 2.2 Å between images. In a larger cell BFGS relaxes each form and saddle to 0.01 eV/Å or for 110 steps, with a saddle kept from moving along its unstable mode, or along its band if none is found. It counts as lost there if its fastest atom's distance to one of its 4 nearest neighbours changes by over 0.3 Å. Any band still running 120 minutes into the search is stopped, and so is any relaxation at 180 minutes.", "Fixed settings of the denser bands in PET-MAD: up to 12 hops that still have no saddle, and may decide the easiest path or the barrier that was asked for, get such bands from two starts, and keep the lower. Those have 7 to 35 images between their ends, whatever number the run has set, and springs of 5 eV/Å². FIRE moves them whole for up to 250 steps, and only then do their top images climb, by BFGS. They are given up 220 minutes into the search, and in this potential the search's other two limits on time are 180 minutes longer than usual.", "Fixed settings of DFT's correction of a hop: it takes up to 10 quasi-Newton steps, which start from the potential's force constants and move no atom over 0.2 Å. They end once the next is predicted to change the energy by under 0.02 eV, or 0.06 after the last that is allowed, and that change is added. A saddle whose first forces reach 0.15 eV/Å (rms) is also tested by a step off it, if any step is left.", "The values leave out spin–orbit coupling."], "caution": "Some of these results are doubtful; see the notes after them.", "values": {"barrier_eV": 0.05, "path_crosses_the_crystal": "along c", "hops_calculated_in_DFT": [{"between": "form A and form B", "atoms_move_by_Å": [1.25, 1.16], "saddle_above_the_lowest_form_eV": 0.05}, {"between": "form A and form C", "length_Å": 1.26, "direction": "along c", "saddle_above_the_lowest_form_eV": 0.06}], "energy_above_the_lowest_form_eV": {"form A": 0.0, "form B": 0.02, "form C": 0.04}, "neighbours_of_the_atom_that_moves_farthest": {"at_the_limiting_saddle": "1 Au at 2.75 Å, 4 Ca at 3.02 to 3.43 Å and 3 In at 3.13 to 3.37 Å", "nearest_other_atom_there": "Ca at 3.78 Å", "nearest_Au_there_had_they_not_moved": "2.12 Å", "nearest_Au_when_it_is_on_its_lattice_site": "1 at 3.07 Å"}, "size_correction_in_the_barrier_eV": -0.04, "by_the_learned_potential_alone": {"barrier_eV": 0.06, "energies_along_the_limiting_hop_without_size_correction_eV": [0.0, 0.01, 0.03, 0.05, 0.04, 0.05, 0.05], "limiting_hop_bows_by_Å": 0.0}}, "structure": {"cell": {"a": 10.226, "c": 5.359}, "sites": [["Ca", "4f", 0.384, 0.384, 0], ["Ca", "8i", 0.0349, 0.2983, 0], ["Au", "2a", 0, 0, 0], ["In", "4g", 0.2865, 0.7135, 0]], "relaxed_in": "r²SCAN", "starting_structure": "a calculated one from the Alexandria database"}, "ground_state": {"method": "r²SCAN", "program": "dft", "energy_above_hull_meV_per_atom": 17, "magnetic_order": "none"}, "notes_on_the_results": {"notes": ["As the potential relaxes it, without DFT, the interstitial can rest in several forms. Form A is at (0.00, 0.50, 0.25), with 4 Ca at 3.14 to 3.18 Å and 4 In at 3.61 to 3.73 Å. Form B, which is 0.05 eV lower, is a pair of Ca atoms 2.99 Å apart, in place of one on a site of Ca2. Form C, which is 0.03 eV lower, is at (0.00, 0.50, 0.00), with 2 Ca at 3.02 Å and 2 In at 3.46 Å. Form D, which is 0.46 eV higher, is a pair of Ca atoms 2.93 Å apart, in place of one on a site of Ca1.", "The potential's figures are counted from its own lowest form, which it puts 0.05 eV below the one that is lowest in r²SCAN.", "For the lowest interstitial and the other forms, DFT's energy is that of a structure which the potential relaxed and DFT didn't, since DFT's forces on it were already small.", "On the potential's interstitial and saddle, r²SCAN found forces of 0.04 eV/Å (rms). Relaxing the saddle in r²SCAN moved atoms by up to 0.09 Å. That took 1 step for the saddle.", "Of 16 candidate hops, the potential has a finished band for 4. The search dropped 1 of the 16 beforehand, for lying over about 5 eV halfway or for sliding to another resting place. With no correction for the cell's size, it has the limiting hop's top at 0.05 eV. The lowest hop that this calculation left to the potential is one from form B to form B, in which 3 atoms move together, by 1.77, 1.74 and 1.74 Å, with its top at 0.15 eV. Those with no finished band include one from form B to form C, of 1.25 Å, whose roughly relaxed middle lies at 0.08 eV.", "Joining hops into one network in all three directions takes 0.20 eV without a size correction, by a calculation that rests partly on structures which only the potential relaxed.", "In the supercell the potential has 0.05 eV for the saddle that limits its own easiest path, and on the same structures, with no atom moved, a second potential, PET-OMat, has 0.09 eV."]}, "run_times": {"this_property": ["The learned potential PET-MAD, relaxations and nudged elastic bands for an interstitial's hops, then single points of the smaller cell in PET-OMat (73 atoms, at least 4 paths, minima and saddles relaxed again with 289 atoms): 5.7 min on 16 vCPUs (AMD EPYC).", "The learned potential PET-MAD, finite-difference Hessian to precondition DFT's steps, 5 runs (73 atoms): 38 to 46 s each on 4 vCPUs, summing to 3.6 min.", "r²SCAN single point, 7 runs (73 atoms, 3×3×3 k-mesh): 90 s to 5.8 min each on 16 vCPUs, summing to 22 min.", "Together these used 7.5 vCPU-hours."]}}